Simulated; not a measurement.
{"formula": "BiSbTeSe2", "space_group": "R3m", "property": "the electronic and static permittivities, Born charges and optical vibrations at Γ", "method": {"name": "the dielectric response, starting from the crystal as relaxed in PBE", "program": "our DFT code", "run_in": "PBE", "as_run": ["Our DFT code calculated the response to a field and the vibrations at Γ by perturbation theory in PBE, for the relaxed crystal."], "by_quantity": ["birefringence: PBE, of the electrons alone, at long wavelengths; in size", "refractive index: PBE, of the electrons alone, at long wavelengths"], "in_general": "Perturbation theory gives the electronic permittivity and, except in most magnets, the Born charges. Where it can't take the ground state's functional, another stands in. Harmonic vibrations give the ions' part. Against measurements, r²SCAN's electronic permittivity was typically 5% off (HSE06's 2%), at worst 31% high or 66% low, and the top frequency 3%. Across 120 crystals, r²SCAN's static permittivity was typically 4% off below 20, and 21% above. Our DFT code gives the electrons' response and force constants. A repeat uses VASP. Our own scripts take slopes where runs give only forces or Berry phases, impose symmetry and sum rules, find the modes, and apply Gonze and Lee's formulas.", "caveats": ["The real crystal has Bi and Sb mixed on one site, and Te and Se on another. This is an ordered model of it, with one element in each plane."]}, "notes": ["Our DFT code calculated the response to a field and the vibrations at Γ by perturbation theory in PBE, for the relaxed crystal."], "caution": "Some of these results are doubtful; see the notes after them.", "structure": {"cell": {"a": 4.217, "c": 31.277}, "sites": [["Bi", "3a", 0, 0, 0], ["Sb", "3a", 0, 0, 0.2132], ["Te", "3a", 0, 0, 0.8241], ["Se", "3a", 0, 0, 0.383], ["Se", "3a", 0, 0, 0.6053]], "relaxed_in": "PBE", "starting_structure": "a calculated one, made by putting other elements into a structure from the Materials Project or the Crystallography Open Database and relaxing it with the learned potential PET-OMat"}, "values": {"electronic_permittivity": 19.69, "static_permittivity": 65.3, "refractive_index": 4.438, "birefringence": 1.583, "lowest_optical_vibration_at_Γ_in_cm⁻¹": 39, "highest_vibration_at_Γ_without_the_longitudinal_shift_in_cm⁻¹": 177, "highest_vibration_at_Γ_with_the_longitudinal_shift_in_cm⁻¹": 179}, "notes_on_the_results": {"notes": ["Electronic permittivity ε∞, with the ions held: 24.03 in the plane of a and b and 11.02 along c, with a mean of 19.69. Well below the gap and above the vibrations, the mean gives a refractive index of 4.438, and the birefringence is 1.583, with the lower index for a field along c. In PBE, whose gaps are usually too narrow, the least direct gap is only 0.65 eV, and spin–orbit coupling is left out, so the index and the figures that follow from it may be far off.", "Born charges in e, as means over directions: Bi +5.38 (principal values +2.00, +7.07 and +7.07), Sb +4.66 (principal values +1.67, +6.16 and +6.16), Te −2.21 (principal values −3.22, −3.22 and −0.18), Se1 −3.45 (principal values −4.66, −4.66 and −1.03), Se2 −4.38 (principal values −5.35, −5.35 and −2.45). For a shift and a field along c they are +2.00, +1.67, −0.18, −1.03 and −2.45.", "Static permittivity, with the ions free and the cell held: 91.5 in the plane of a and b and 12.9 along c, with a mean of 65.3. Of the 45.6 that the ions add to the mean, 44.2 comes from the vibration at 76 cm⁻¹ (kinetic energy 55% Se, 27% Sb and 15% Bi). The lowest vibration that adds 0.1 or more is at 39 cm⁻¹ (42% Bi, 26% Sb and 24% Te), and adds 0.56. The polar vibrations' mean frequency, weighted by what each adds and taken over inverse squares, is 75 cm⁻¹.", "Optical vibrations at Γ, without the longitudinal shift, in cm⁻¹: 39* (×2), 63*, 76* (×2), 116* (×2), 126* (×2), 137*, 160*, 177*. Those marked * are infrared-active. The lowest one's kinetic energy is 42% Bi, 26% Sb and 24% Te, and the highest one's 52% Sb, 30% Te and 13% Se. With the field that a long polar wave brings, the highest frequency in any direction is 179 cm⁻¹, and that vibration's kinetic energy is 57% Sb, 30% Te and 11% Se."], "on_the_method": {"caveats": ["In PBE, whose gaps are usually too narrow, the least direct gap is only 0.65 eV, and spin–orbit coupling is left out, so the index and the figures that follow from it may be far off."]}}, "run_times": {"this_calculation": ["Our DFT code, PBE DFPT Γ-point phonons, permittivity and Born charges with their ground state (5 atoms, 338 k-points, 2,704-point k-mesh for the field's response in a reduced basis): 21 min on 16 vCPUs (Intel Xeon)."]}}